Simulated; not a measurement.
{"formula": "Ba3Fe2NbO9", "space_group": "P-3m1", "property": "magnetic ordering temperature, exchange couplings and magnons", "method": {"name": "r²SCAN linear response, with a classical Monte Carlo", "program": "The DFT code and UppASD 6.0.2"}, "notes": ["These values belong to the calculated collinear order, which may well not be the real one, and another order would have others.", "The spins are turned slightly, with all the electrons free to relax, and the energy is mapped on E = −Σ J e·e over pairs of unit vectors, so a positive J favours parallel spins.", "The response leaves out the U with which the crystal was relaxed.", "The model leaves out anisotropy, which can hold a collinear order against a small gain.", "The Curie–Weiss temperature is much rougher than an ordering temperature, and can have the wrong sign where couplings compete.", "A coupling's neighbours are the number of such pairs that an atom of its first site has, on average.", "An element's sites are numbered as they come in the structure.", "The remaining notes are on the crystal's structure and ground state.", "r²SCAN+U can choose the wrong magnetic order, or give one to a crystal that really has none."], "caution": "Some of these results are doubtful; see the notes after them.", "structure": {"cell": {"a": 5.689, "c": 6.993}, "sites": [["Ba", "1a", 0, 0, 0], ["Ba", "2d", "1/3", "2/3", 0.3271], ["Fe", "2d", "1/3", "2/3", 0.8389], ["Nb", "1b", 0, 0, 0.5], ["O", "3e", 0.5, 0, 0], ["O", "6i", 0.1656, 0.8344, 0.665]], "relaxed_in": "r²SCAN+U (U = 2.5 eV on Fe)", "starting_structure": "a calculated one from the Alexandria database"}, "values": {"curie_temperature_K": null, "mean_field_temperature_K": null, "curie_weiss_temperature_K": 172, "model_keeps_the_order": false, "magnon_bandwidth_meV": null, "mean_spins_with_what_they_induce_μB": {"Fe": 4.5}, "chief_couplings": [{"pair": "Fe–Fe", "distance_Å": 3.98, "neighbours": 3, "J_meV": 20.0}, {"pair": "Fe–Fe", "distance_Å": 5.69, "neighbours": 6, "J_meV": -3.2}, {"pair": "Fe–Fe", "distance_Å": 8.1, "neighbours": 3, "J_meV": 5.4}, {"pair": "Fe–Fe", "distance_Å": 8.98, "neighbours": 6, "J_meV": 0.7}, {"pair": "Fe–Fe", "distance_Å": 9.01, "neighbours": 12, "J_meV": -0.45}, {"pair": "Fe–Fe", "distance_Å": 12.08, "neighbours": 6, "J_meV": -2.0}, {"pair": "Fe–Fe", "distance_Å": 12.08, "neighbours": 6, "J_meV": 0.0}]}, "ground_state": {"method": "r²SCAN+U", "program": "dft", "energy_above_hull_meV_per_atom": 24, "magnetic_order": "ferromagnetic", "kind_of_order_is_decided_in_this_method": false}, "notes_on_the_results": {"notes": ["An oxide or a halide without a gap is often a false metal, whose couplings can be far from the real crystal's.", "In this calculation it is a metal. The moments on O1 (0.20 μB) and O2 (0.10 μB) count as induced, and not as spins. Induced moments are by Hirshfeld's partitioning.", "All of one atom's couplings add up to: Fe +44.5 meV. The model fades them out between 12 and 24 Å, and each sum is of the faded ones, though the chief couplings are given whole.", "Cooled in UppASD, the model ends in a spiral with a period of about 28 Å, 0.84 meV per spin below this order. That gain is 3.6% of the cooled state's energy. In that state the Fe–Fe pairs at 8.10 Å that are parallel in this order have a mean cosine of +0.23, and the Fe–Fe pairs at 12.08 Å that are parallel in this order have a mean cosine of 0.00.", "In a classical Monte Carlo (UppASD) the cooled state orders at 60 K, against 179 K in mean field. Since that state isn't the collinear order that was calculated, neither of its temperatures is given as a value. Couplings from small turns may not hold so far from the calculated order, so they suggest only that turning some spins would lower it.", "The response is on a k-mesh of 525 points, with a smearing of 0.1 eV.", "A metal's distant couplings converge slowly. In our test on 142 metals of up to 16 atoms, by the force theorem, a k-mesh 1.5 times as fine, with the couplings faded out by 36 Å, changed the mean-field temperature by a median 1%. It changed those stiffnesses and magnon speeds that we would give as values by a median 3%, and one in ten by over 14%, and it reversed the order's stability against small turns in 9 of the metals.", "The remaining notes are on the crystal's structure and ground state.", "The magnetic order is undecided, since the lowest states are too close to rank with confidence.", "The Fe ions lie on a symmetry axis and, by a rough count from the net moment, may have their d level partly filled, and no run started from a Jahn–Teller distortion that alternates from ion to ion. So r²SCAN+U could have missed a gap that needs such a distortion, or an order of the orbitals or charges.", "The crystal comes out as a metal with its U, which suits insulators: a U favours moments, and an order of charges or orbitals that would open a gap can be missed."]}, "run_times": {"this_property": ["r²SCAN single point (15 atoms, 100 k-points, spin-polarised, light settings): 16 s on 4 vCPUs (AMD EPYC).", "r²SCAN single point with exchange couplings (15 atoms, 525 k-points, spin-polarised): 17 min on 4 vCPUs (Intel Xeon).", "UppASD, classical Heisenberg Monte Carlo temperature scan with the model's ground state (2 spins and 594 couplings per cell, supercells of some thousands of spins): 3.3 min on 2 vCPUs (AMD EPYC).", "Together these used 74 vCPU-minutes."]}}